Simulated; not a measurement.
{"formula": "Au2Sn", "space_group": "Pnma", "property": "Mössbauer parameters", "of": {"nucleus": "119Sn"}, "method": {"name": "r²SCAN", "program": "dft", "known_error": "In our tests its isomer shifts missed 27 measured ones by 0.12 mm/s on average, and its splittings were typically a quarter off, and too large for tin(II)."}, "notes": ["The parameters are for atoms at rest. Velocities are for the γ ray of 23.87 keV. The splitting has the sign of eQVzz, for the excited level's tabulated quadrupole moment Q of −132 mb (Stone, IAEA, INDC(NDS)-0833, 2021).", "The isomer shift is against CaSnO₃ or SnO₂, from the density at the nucleus by a straight line that is fitted to the measured shifts of 27 sites. How well it ranks similar crystals hasn't been tested.", "Spin–orbit coupling is left out, which can move the gradients at and beside Au and Sn. In our tests it moved some heavy elements' by next to nothing, and Bi's in Bi₂Se₃ by over half."], "values": {"sites": {"Sn": {"isomer_shift_mm_per_s": 2.5, "quadrupole_splitting_mm_per_s": 0.46, "Vzz_1e21_V_per_m2": -5.53, "asymmetry": 0.02, "Vzz_axis": "towards a neighbouring Au"}}}, "structure": {"cell": {"a": 5.593, "b": 3.806, "c": 11.725}, "sites": [["Au", "4c", 0.0583, 0.25, 0.23], ["Au", "4c", 0.2503, 0.25, 0.8898], ["Sn", "4c", 0.2407, 0.25, 0.5684]], "relaxed_in": "r²SCAN", "starting_structure": "a calculated one from the Alexandria database"}, "ground_state": {"method": "r²SCAN", "program": "dft", "energy_above_hull_meV_per_atom": 19, "magnetic_order": "none"}, "notes_on_the_results": {"notes": ["By Löwdin's projections, Sn's valence shell holds 1.74 s and 2.58 p electrons, of which the p orbital along the axis of Vzz holds 0.89 electrons, and the two across it 0.85 each on average. These counts move charge from anions to cations, so they compare only between sites with like neighbours, and to about 0.03 electron. In our tests an imbalance of under 0.2 electron followed the gradient poorly. In a few test crystals an s electron was worth about +3.6 mm/s of shift, and a p electron −0.4."]}, "run_times": {"this_property": ["r²SCAN single point with electric field gradients, 2 runs (12 atoms): 13 s (360 k-points) and 28 s (792 k-points) on 16 vCPUs (Intel Xeon).", "r²SCAN single point (12 atoms, 324 k-points): 68 s on 4 vCPUs (Intel Xeon).", "Together these used 15 vCPU-minutes."]}}